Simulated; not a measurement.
{"formula": "SrCuSeF", "space_group": "P4/nmm", "property": "point defect", "of": {"defect": "Se vacancy"}, "method": {"name": "DD-RSH-CAM supercell at one k-point, with the atoms held where r²SCAN left them after a search in PBEsol, and corrected for its size", "program": "VASP 6.6.1, with our DFT code for the band gap and the permittivities, and pydefect 0.10.1 for the correction", "known_error": "Seven anion vacancies' levels were 0.2 eV from measured ones on average."}, "notes": ["Charges from +2 to −2 were calculated, in a supercell of 64 atoms whose images lie 11.5 Å apart. There, at one mean-value k-point, away from Γ, VASP relaxed twelve defect structures with PBEsol, and then, with r²SCAN, the best at each charge that the defect held. A relaxation stops, often at its first step in the second functional, once it is predicted to gain under 4 meV more in the first or 8 meV in the second, and that gain is counted. One that runs out of steps may have up to 50 meV left. The size correction (after Kumagai and Oba) uses a static permittivity of 11.5 to 12.7 by axis.", "Only the nearest neighbours are listed, so longer bonds may be left out.", "The remaining notes are on the crystal's structure and ground state.", "r²SCAN puts Cu's and Ag's filled d levels too high, so such a compound's gap is typically 0.6 to 1.1 eV too narrow, and can close."], "caution": "Some of these results are doubtful; see the notes after them.", "structure": {"origin_choice": 2, "cell": {"a": 4.05, "c": 8.846}, "sites": [["Sr", "2c", 0.25, 0.25, 0.3392], ["Cu", "2a", 0.75, 0.25, 0], ["Se", "2c", 0.25, 0.25, 0.8318], ["F", "2b", 0.75, 0.25, 0.5]], "relaxed_in": "r²SCAN", "starting_structure": "a calculated one from the Materials Project"}, "values": {"host_band_gap_eV": 3.45, "stable_charges": [2, 0, -1, -2], "transition_levels": [{"charges": "+2/0", "above_valence_band_eV": 1.12, "below_conduction_band_eV": 2.32}, {"charges": "0/-1", "above_valence_band_eV": 3.1, "below_conduction_band_eV": 0.35}, {"charges": "-1/-2", "above_valence_band_eV": 3.37, "below_conduction_band_eV": 0.07}]}, "ground_state": {"method": "r²SCAN", "program": "our DFT code", "energy_above_hull_meV_per_atom": 0, "magnetic_order": "none"}, "notes_on_the_results": {"notes": ["VASP then ran DD-RSH-CAM on five of the defect's structures and on the perfect cell, with the atoms held. Those are the states that were stable in r²SCAN or might become so, and the hybrid hasn't tested any other charge. The valence-band top is the perfect cell's highest level, moved by r²SCAN's step from its k-point to the true top, and the gap of 3.4 eV is DD-RSH-CAM's by our DFT code. DD-RSH-CAM's share of exact exchange falls from 100% at short range to 19% at long range, which is the inverse of the crystal's electronic permittivity, and is half way between at 0.4 Å. In our tests DD-RSH-CAM gives Cu₂O its measured gap, but makes those of CuCl, CuBr and CuI 0.5 to 0.8 eV too wide.", "As the Fermi level rises through the gap, the defect's charge goes from +2 to 0, then −1, then −2. (+2/0) lies 1.12 eV above the valence-band top and 2.32 eV below the conduction-band bottom. It takes more than one electron at once (negative U), and there the charge +1 lies 0.12 eV higher. (0/−1) lies 3.10 eV above the valence-band top and 0.35 eV below the conduction-band bottom. (−1/−2) lies 3.37 eV above the valence-band top and 0.07 eV below the conduction-band bottom.", "Counting from the valence-band top, the study from r²SCAN's energies, in HSE06's gap of 2.5 eV, has (+2/0) at 0.41 eV; (0/−1) at 2.39 eV. That puts (+2/0) 2.08 eV and (0/−1) 0.10 eV below HSE06's conduction-band bottom.", "At a charge of +2, its 4 nearest Cu (at first 2.51 Å away) move about 0.55 Å outwards. At a charge of 0, its 4 nearest Cu (at first 2.51 Å away) move by up to 0.6 Å inwards. At a charge of −1, with one unpaired electron and 55% of the atoms' spin on four Cu, one Cu atom nearby moves 1.0 Å towards the site, and then has 3 Cu at 2.43 Å, 2 Se at 2.82 to 2.96 Å and 2 Sr at 3.27 Å, while one other Cu atom moves 1.0 Å towards the site. At a charge of −2, one Cu atom nearby moves 1.2 Å towards the site, and then has 3 Cu at 2.32 to 2.41 Å, 1 Se at 2.78 Å and 2 Sr at 3.09 to 3.12 Å, while one other Cu atom moves 1.2 Å towards the site.", "That near the conduction-band bottom, and at so high a charge, (−1/−2) may not lie in the gap at all, given the error of the correction for the cell's size."]}, "run_times": {"this_property": ["Our DFT code, r²SCAN DFPT permittivity and Born charges with their ground state (8 atoms, 100 k-points, further k-points of its own for the field's response): 79 s on 4 vCPUs (AMD EPYC).", "Our DFT code, RPA@r²SCAN dielectric matrix at one q-point with its ground state (8 atoms, 4 k-points, 1,302 empty bands, 150 eV screening cutoff): 18 s on 16 vCPUs (AMD EPYC).", "Our DFT code, DD-RSH-CAM single point (8 atoms, 64 k-points): 22 s on 16 vCPUs (AMD EPYC).", "Our DFT code, r²SCAN single point (8 atoms, 64 k-points): 6 s on 4 vCPUs (AMD EPYC).", "Our DFT code, HSE06 single point (8 atoms, 64 k-points): 15 s on 16 vCPUs (AMD EPYC).", "Our DFT code, r²SCAN single point with band energies (8 atoms, 128 k-points, bands at 4 k-points): 8 s on 4 vCPUs (AMD EPYC).", "Our DFT code, r²SCAN DFPT Γ-point phonons, permittivity and Born charges with their ground state (8 atoms, 100 k-points, further k-points of its own for the field's response): 36 s on 16 vCPUs (AMD EPYC).", "pydefect, finite-size charge corrections, 17 runs: 2 to 3 s each on 4 vCPUs, summing to 41 s.", "Its runs, timed or not, include those on the perfect crystal, and the semilocal search for the defect's structures."]}}